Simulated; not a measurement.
{"formula": "IrAl", "space_group": "Pm-3m", "property": "relaxed structure and ground state", "method": {"name": "MS2", "program": "VASP 6.6.1", "in_general": "The crystal is relaxed with density functional theory in VASP, a plane-wave PAW code, using MS2, a meta-GGA functional, with spin. DFT starts from a learned potential's guess (PET-MAD or PET-OMat) where that lies near the starting structure, and from the starting structure too where the guess goes far. A few collinear magnetic orders are tried wherever a moment survives, and the relaxation keeps the starting symmetry unless such an order lowers it. All this is at 0 K, for perfectly ordered crystals, without zero-point energy, spin–orbit coupling, a Hubbard U or long-range dispersion forces. VASP gives the energies, forces and stresses, and our own optimiser moves the atoms and the cell, with the stress corrected for the finite cutoff. In our tests, runs on one structure settled in states up to 0.17 eV per atom apart, and volumes were up to 8% too small."}, "structure": {"cell": {"a": 2.985}, "sites": [["Ir", "1a", 0, 0, 0], ["Al", "1b", 0.5, 0.5, 0.5]], "relaxed_in": "MS2", "starting_structure": "a calculated one from the Open Quantum Materials Database", "before_relaxation": {"space_group": "Pm-3m", "cell": {"a": 2.998}, "sites": [["Ir", "1a", 0, 0, 0], ["Al", "1b", 0.5, 0.5, 0.5]]}}, "values": {"volume_Å3_per_atom": 13.3, "density_g_per_cm3": 13.69, "formation_energy_eV_per_atom": -0.945, "band_gap_eV": 0.0, "magnetic_order": "none"}, "notes_on_the_results": {"notes": ["Relaxed IrAl: space group Pm-3m, 2 atoms in the primitive cell, 13.30 Å³ per atom, 13.69 g/cm³", "Neighbours: Ir has 8 Al at 2.58 Å and 6 Ir at 2.98 Å. Al has 8 Ir at 2.58 Å and 6 Al at 2.98 Å.", "Formation energy: −0.945 eV per atom, from fcc Ir (space group Fm-3m) and fcc Al (space group Fm-3m).", "Magnetism: no moments. No lower state came from starting with parallel spins.", "Band gap (MS2): none, so it is a metal. Its electrons could fill whole bands, but these overlap the next by at least 1.68 eV. The density of states at the Fermi level, averaged over about 0.1 eV, is 0.19 per eV per atom."]}, "run_times": {"this_calculation": ["The learned potential PET-MAD, first guess at the structure, which DFT may not use (2 atoms): 12 s on 4 vCPUs (AMD EPYC).", "VASP, MS2 single point, 3 runs (2 atoms, light settings): from 17 s (1,458 k-points) to 29 s (1,458 k-points, spin-polarised) on 4 vCPUs, summing to 69 s.", "The learned potential PET-OMat, finite-difference Hessian to precondition DFT's relaxation, 2 runs (2 atoms): 9 to 12 s each on 4 vCPUs (AMD EPYC).", "VASP, MS2 relaxation, 2 runs (2 atoms, 3 steps): 67 s (13×13×13 k-mesh) and 95 s (4,394 k-points) on 4 vCPUs (AMD EPYC).", "VASP, MS2 single point with band energies (2 atoms, 13×13×13 k-mesh, bands at 146 k-points): 52 s on 4 vCPUs (AMD EPYC).", "Together these used 21 vCPU-minutes."]}}